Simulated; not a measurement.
{"material": "amorphous Ca₀.₉Al₀.₁O₀.₉N₀.₁ on GaN", "family": "amorphous insulators on GaN and silicon carbide", "design": {"channel": "GaN", "host": "Ca", "guest": "Al", "share": 0.1, "nitrogen": 0.1}, "what": "one periodic stack of amorphous Ca₀.₉Al₀.₁O₀.₉N₀.₁ and GaN(0001), with two interfaces", "formula": "Al6Ca54Ga120H18N126O63", "method": "Quenched from the melt with the learned potential PET-MAD, and partly relaxed in r²SCAN with the channel's inner planes held. The barriers use this stack's line-up, HSE06 edges for the channel, and dielectric-dependent PBE0 edges for the vibrating glass. The channel is two mirrored halves, whose backs are capped with hydrogen and face each other across a gap.", "check_against_measurements": {"summary": "Barriers for holes were compared with 18 photoemission values from three groups, mostly of simple oxides on GaN. A change of insulator within one group's values was 0.63 eV off, against 1.03 eV for predicting no change, but among the metal oxides alone it was hardly better than predicting no change. Barriers for electrons failed the same check (1.6 eV off, no better than no change), and oxynitrides, the interface's own dipole and the other properties are unchecked.", "properties": {"barrier for holes": {"bar": "missed, with an error in a change of 0.63 eV, where 0.5 was allowed and predicting no change gives 1.03", "least_change_taken_as_resolved": "0.65 eV"}}, "failed": {"barrier for electrons": "an error in a change of 1.63 eV, against a bar of 0.50 and 1.60 for predicting no change"}}, "known_limit": "Against 12 measured cases on GaN and SiC, ten of this method's conduction edges were within about 0.8 eV, as often high as low. MgO's was about 3 eV too low, and that of an oxide of Al and Ti 1.5 eV too high. So a change in the barrier for electrons between insulators was no better than predicting none.", "caveats": ["By our own rule, a cell is partly crystallised if its cations' strongest Bragg peak is over half a perfect crystal's. Glassy ones have 0.15 to 0.4 of it, and some lie between.", "The hybrid's gaps of these glasses can miss those of real films by about 2 eV either way. Silica's is 9.9 eV against a measured 8.9 (Afanas'ev and Stesmans, 2000), and MgO's barriers on GaN are 2.3 eV for holes and 0.1 for electrons, against a measured 1.2 and 2.8 (Supardan and colleagues, 2019)."], "quench_ps": 13.8, "partly_crystallised": false, "strongest_bragg_peak_of_the_cations": 0.297, "barriers_ev": {"electrons": null, "holes": null}, "r2scan_gap_at_one_k_point_ev": 0.021, "largest_force_left_ev_angstrom": 0.101, "structure_from_learned_potential": {"lattice_angstrom": [[9.567, 5.524, 0.0], [-9.567, 5.524, 0.0], [0.0, 0.0, 53.199]], "sites_fractional": [["Ga", 0.0108, 0.4953, 0.5288], ["Ga", 0.1657, 0.8247, 0.5295], ["Ga", 0.0052, 0.0022, 0.5319], ["Ga", 0.1655, 0.3271, 0.5158], ["Ga", 0.3384, 0.6692, 0.5253], ["Ga", 0.335, 0.1753, 0.5276], ["Ga", 0.5059, 0.5019, 0.5269], ["Ga", 0.6658, 0.8404, 0.531], ["Ga", 0.488, 0.9938, 0.5301], ["Ga", 0.6708, 0.337, 0.527], ["Ga", 0.836, 0.6726, 0.5304], ["Ga", 0.8352, 0.1632, 0.5169], ["N", 0.1678, 0.6635, 0.5151], ["N", 0.3276, 0.0005, 0.5165], ["N", 0.1629, 0.1595, 0.514], ["N", 0.3336, 0.4973, 0.5147], ["N", 0.5034, 0.8376, 0.5152], ["N", 0.5054, 0.3356, 0.5147], ["N", 0.6707, 0.674, 0.5168], ["N", 0.8383, 0.9971, 0.5161], ["N", 0.6655, 0.1634, 0.5162], ["N", 0.8424, 0.5049, 0.5174], ["N", 0.0035, 0.8357, 0.5178], ["N", 0.0003, 0.3321, 0.5124], ["Ga", 0.1665, 0.6672, 0.4785], ["Ga", 0.332, 0.999, 0.4795], ["Ga", 0.166, 0.1606, 0.4772], ["Ga", 0.3374, 0.5037, 0.4771], ["Ga", 0.5021, 0.8354, 0.4788], ["Ga", 0.5003, 0.3335, 0.4783], ["Ga", 0.6686, 0.6686, 0.4796], ["Ga", 0.8339, 0.9944, 0.4782], ["Ga", 0.662, 0.1657, 0.4779], ["Ga", 0.8349, 0.5021, 0.4797], ["Ga", 0.0008, 0.833, 0.4801], ["Ga", 0.9996, 0.3361, 0.4754], ["N", 0.0, 0.5, 0.4666], ["N", 0.1667, 0.8333, 0.4666], ["N", 0.0, 0.0, 0.4666], ["N", 0.1667, 0.3333, 0.4666], ["N", 0.3333, 0.6667, 0.4666], ["N", 0.3333, 0.1667, 0.4666], ["N", 0.5, 0.5, 0.4666], ["N", 0.6667, 0.8333, 0.4666], ["N", 0.5, 0.0, 0.4666], ["N", 0.6667, 0.3333, 0.4666], ["N", 0.8333, 0.6667, 0.4666], ["N", 0.8333, 0.1667, 0.4666], ["Ga", 0.0, 0.5, 0.4298], ["Ga", 0.1667, 0.8333, 0.4298], ["Ga", 0.0, 0.0, 0.4298], ["Ga", 0.1667, 0.3333, 0.4298], ["Ga", 0.3333, 0.6667, 0.4298], ["Ga", 0.3333, 0.1667, 0.4298], ["Ga", 0.5, 0.5, 0.4298], ["Ga", 0.6667, 0.8333, 0.4298], ["Ga", 0.5, 0.0, 0.4298], ["Ga", 0.6667, 0.3333, 0.4298], ["Ga", 0.8333, 0.6667, 0.4298], ["Ga", 0.8333, 0.1667, 0.4298], ["N", 0.1667, 0.6667, 0.4177], ["N", 0.3333, 1.0, 0.4177], ["N", 0.1667, 0.1667, 0.4177], ["N", 0.3333, 0.5, 0.4177], ["N", 0.5, 0.8333, 0.4177], ["N", 0.5, 0.3333, 0.4177], ["N", 0.6667, 0.6667, 0.4177], ["N", 0.8333, 1.0, 0.4177], ["N", 0.6667, 0.1667, 0.4177], ["N", 0.8333, 0.5, 0.4177], ["N", 0.0, 0.8333, 0.4177], ["N", 1.0, 0.3333, 0.4177], ["Ga", 0.1667, 0.6667, 0.3809], ["Ga", 0.3333, 1.0, 0.3809], ["Ga", 0.1667, 0.1667, 0.3809], ["Ga", 0.3333, 0.5, 0.3809], ["Ga", 0.5, 0.8333, 0.3809], ["Ga", 0.5, 0.3333, 0.3809], ["Ga", 0.6667, 0.6667, 0.3809], ["Ga", 0.8333, 1.0, 0.3809], ["Ga", 0.6667, 0.1667, 0.3809], ["Ga", 0.8333, 0.5, 0.3809], ["Ga", 0.0, 0.8333, 0.3809], ["Ga", 1.0, 0.3333, 0.3809], ["N", 0.0, 0.5, 0.3689], ["N", 0.1667, 0.8333, 0.3689], ["N", 0.0, 0.0, 0.3689], ["N", 0.1667, 0.3333, 0.3689], ["N", 0.3333, 0.6667, 0.3689], ["N", 0.3333, 0.1667, 0.3689], ["N", 0.5, 0.5, 0.3689], ["N", 0.6667, 0.8333, 0.3689], ["N", 0.5, 0.0, 0.3689], ["N", 0.6667, 0.3333, 0.3689], ["N", 0.8333, 0.6667, 0.3689], ["N", 0.8333, 0.1667, 0.3689], ["Ga", 0.0, 0.5, 0.3321], ["Ga", 0.1667, 0.8333, 0.3321], ["Ga", 0.0, 0.0, 0.3321], ["Ga", 0.1667, 0.3333, 0.3321], ["Ga", 0.3333, 0.6667, 0.3321], ["Ga", 0.3333, 0.1667, 0.3321], ["Ga", 0.5, 0.5, 0.3321], ["Ga", 0.6667, 0.8333, 0.3321], ["Ga", 0.5, 0.0, 0.3321], ["Ga", 0.6667, 0.3333, 0.3321], ["Ga", 0.8333, 0.6667, 0.3321], ["Ga", 0.8333, 0.1667, 0.3321], ["N", 0.1667, 0.6667, 0.3201], ["N", 0.3333, 1.0, 0.3201], ["N", 0.1667, 0.1667, 0.3201], ["N", 0.3333, 0.5, 0.3201], ["N", 0.5, 0.8333, 0.3201], ["N", 0.5, 0.3333, 0.3201], ["N", 0.6667, 0.6667, 0.3201], ["N", 0.8333, 1.0, 0.3201], ["N", 0.6667, 0.1667, 0.3201], ["N", 0.8333, 0.5, 0.3201], ["N", 0.0, 0.8333, 0.3201], ["N", 1.0, 0.3333, 0.3201], ["H", 0.3333, 1.0, 0.3009], ["H", 0.1667, 0.1667, 0.3009], ["H", 0.3333, 0.5, 0.3009], ["H", 0.5, 0.8333, 0.3009], ["H", 0.6667, 0.6667, 0.3009], ["H", 0.6667, 0.1667, 0.3009], ["H", 0.8333, 0.5, 0.3009], ["H", 0.0, 0.8333, 0.3009], ["H", 1.0, 0.3333, 0.3009], ["Ga", 0.9862, 0.4831, 0.9961], ["Ga", 0.1703, 0.845, 0.9991], ["Ga", 0.9967, 0.0144, 0.0001], ["Ga", 0.1483, 0.3103, 0.0009], ["Ga", 0.3241, 0.6608, 0.0063], ["Ga", 0.3431, 0.1668, 0.9976], ["Ga", 0.4995, 0.4995, 0.9979], ["Ga", 0.6661, 0.8263, 0.9974], ["Ga", 0.5054, 0.9987, 0.999], ["Ga", 0.6757, 0.3392, 0.0087], ["Ga", 0.8415, 0.6733, 0.9977], ["Ga", 0.8555, 0.1685, 0.0003], ["N", 0.1572, 0.6647, 0.0097], ["N", 0.3428, 0.0031, 0.0118], ["N", 0.1786, 0.1644, 0.0127], ["N", 0.3251, 0.4905, 0.0102], ["N", 0.4981, 0.8269, 0.0109], ["N", 0.5037, 0.3356, 0.0115], ["N", 0.6675, 0.6631, 0.0106], ["N", 0.8211, 0.9895, 0.0133], ["N", 0.6771, 0.1684, 0.0109], ["N", 0.8403, 0.5085, 0.0127], ["N", 0.002, 0.8437, 0.011], ["N", 0.0027, 0.3381, 0.0143], ["Ga", 0.1627, 0.6662, 0.0485], ["Ga", 0.3343, 0.0008, 0.0484], ["Ga", 0.1682, 0.1655, 0.0491], ["Ga", 0.3323, 0.4968, 0.049], ["Ga", 0.5024, 0.8343, 0.0489], ["Ga", 0.4974, 0.3331, 0.0493], ["Ga", 0.6677, 0.6669, 0.0477], ["Ga", 0.8317, 0.9979, 0.0493], ["Ga", 0.6682, 0.1643, 0.0493], ["Ga", 0.8375, 0.5046, 0.0496], ["Ga", 0.9999, 0.8352, 0.0481], ["Ga", 0.0002, 0.3347, 0.0498], ["N", 0.0, 0.5, 0.0609], ["N", 0.1667, 0.8333, 0.0609], ["N", 0.0, 0.0, 0.0609], ["N", 0.1667, 0.3333, 0.0609], ["N", 0.3333, 0.6667, 0.0609], ["N", 0.3333, 0.1667, 0.0609], ["N", 0.5, 0.5, 0.0609], ["N", 0.6667, 0.8333, 0.0609], ["N", 0.5, 0.0, 0.0609], ["N", 0.6667, 0.3333, 0.0609], ["N", 0.8333, 0.6667, 0.0609], ["N", 0.8333, 0.1667, 0.0609], ["Ga", 0.0, 0.5, 0.0976], ["Ga", 0.1667, 0.8333, 0.0976], ["Ga", 0.0, 0.0, 0.0976], ["Ga", 0.1667, 0.3333, 0.0976], ["Ga", 0.3333, 0.6667, 0.0976], ["Ga", 0.3333, 0.1667, 0.0976], ["Ga", 0.5, 0.5, 0.0976], ["Ga", 0.6667, 0.8333, 0.0976], ["Ga", 0.5, 0.0, 0.0976], ["Ga", 0.6667, 0.3333, 0.0976], ["Ga", 0.8333, 0.6667, 0.0976], ["Ga", 0.8333, 0.1667, 0.0976], ["N", 0.1667, 0.6667, 0.1097], ["N", 0.3333, 1.0, 0.1097], ["N", 0.1667, 0.1667, 0.1097], ["N", 0.3333, 0.5, 0.1097], ["N", 0.5, 0.8333, 0.1097], ["N", 0.5, 0.3333, 0.1097], ["N", 0.6667, 0.6667, 0.1097], ["N", 0.8333, 1.0, 0.1097], ["N", 0.6667, 0.1667, 0.1097], ["N", 0.8333, 0.5, 0.1097], ["N", 0.0, 0.8333, 0.1097], ["N", 1.0, 0.3333, 0.1097], ["Ga", 0.1667, 0.6667, 0.1465], ["Ga", 0.3333, 1.0, 0.1465], ["Ga", 0.1667, 0.1667, 0.1465], ["Ga", 0.3333, 0.5, 0.1465], ["Ga", 0.5, 0.8333, 0.1465], ["Ga", 0.5, 0.3333, 0.1465], ["Ga", 0.6667, 0.6667, 0.1465], ["Ga", 0.8333, 1.0, 0.1465], ["Ga", 0.6667, 0.1667, 0.1465], ["Ga", 0.8333, 0.5, 0.1465], ["Ga", 0.0, 0.8333, 0.1465], ["Ga", 1.0, 0.3333, 0.1465], ["N", 0.0, 0.5, 0.1585], ["N", 0.1667, 0.8333, 0.1585], ["N", 0.0, 0.0, 0.1585], ["N", 0.1667, 0.3333, 0.1585], ["N", 0.3333, 0.6667, 0.1585], ["N", 0.3333, 0.1667, 0.1585], ["N", 0.5, 0.5, 0.1585], ["N", 0.6667, 0.8333, 0.1585], ["N", 0.5, 0.0, 0.1585], ["N", 0.6667, 0.3333, 0.1585], ["N", 0.8333, 0.6667, 0.1585], ["N", 0.8333, 0.1667, 0.1585], ["Ga", 0.0, 0.5, 0.1953], ["Ga", 0.1667, 0.8333, 0.1953], ["Ga", 0.0, 0.0, 0.1953], ["Ga", 0.1667, 0.3333, 0.1953], ["Ga", 0.3333, 0.6667, 0.1953], ["Ga", 0.3333, 0.1667, 0.1953], ["Ga", 0.5, 0.5, 0.1953], ["Ga", 0.6667, 0.8333, 0.1953], ["Ga", 0.5, 0.0, 0.1953], ["Ga", 0.6667, 0.3333, 0.1953], ["Ga", 0.8333, 0.6667, 0.1953], ["Ga", 0.8333, 0.1667, 0.1953], ["N", 0.1667, 0.6667, 0.2073], ["N", 0.3333, 1.0, 0.2073], ["N", 0.1667, 0.1667, 0.2073], ["N", 0.3333, 0.5, 0.2073], ["N", 0.5, 0.8333, 0.2073], ["N", 0.5, 0.3333, 0.2073], ["N", 0.6667, 0.6667, 0.2073], ["N", 0.8333, 1.0, 0.2073], ["N", 0.6667, 0.1667, 0.2073], ["N", 0.8333, 0.5, 0.2073], ["N", 0.0, 0.8333, 0.2073], ["N", 1.0, 0.3333, 0.2073], ["H", 0.3333, 1.0, 0.2265], ["H", 0.1667, 0.1667, 0.2265], ["H", 0.3333, 0.5, 0.2265], ["H", 0.5, 0.8333, 0.2265], ["H", 0.6667, 0.6667, 0.2265], ["H", 0.6667, 0.1667, 0.2265], ["H", 0.8333, 0.5, 0.2265], ["H", 0.0, 0.8333, 0.2265], ["H", 1.0, 0.3333, 0.2265], ["Ca", 0.1156, 0.3283, 0.6544], ["O", 0.1291, 0.8611, 0.6181], ["Al", 0.467, 0.1509, 0.8402], ["N", 0.8244, 0.647, 0.7388], ["Ca", 0.1122, 0.1719, 0.7645], ["Ca", 0.3264, 0.2791, 0.6273], ["O", 0.5267, 0.4997, 0.6156], ["Ca", 0.2561, 0.0218, 0.5801], ["N", 0.7953, 0.7541, 0.7456], ["Ca", 0.4034, 0.3518, 0.9295], ["O", 0.1457, 0.4533, 0.7569], ["Ca", 0.6462, 0.675, 0.5826], ["O", 0.2569, 0.5769, 0.656], ["O", 0.412, 0.0548, 0.8677], ["O", 0.1429, 0.0107, 0.7336], ["Ca", 0.1674, 0.0781, 0.8207], ["Ca", 0.1092, 0.6609, 0.6102], ["O", 0.3477, 0.665, 0.5599], ["O", 0.68, 0.8763, 0.5651], ["O", 0.3417, 0.3233, 0.6688], ["O", 0.659, 0.4129, 0.9231], ["O", 0.8926, 0.1119, 0.7491], ["Ca", 0.386, 0.9733, 0.6291], ["O", 0.2285, 0.9816, 0.9117], ["Ca", 0.1477, 0.0466, 0.9449], ["O", 0.678, 0.1628, 0.9211], ["O", 0.2196, 0.8153, 0.7676], ["O", 0.8726, 0.5159, 0.6188], ["Ca", 0.7929, 0.9173, 0.7737], ["O", 0.8293, 0.3343, 0.7242], ["Ca", 0.5126, 0.3371, 0.5827], ["Ca", 0.4795, 0.3167, 0.7966], ["Ca", 0.3795, 0.5388, 0.6848], ["Ca", 0.6901, 0.6163, 0.9402], ["O", 0.4041, 0.1562, 0.61], ["O", 0.1732, 0.3761, 0.7063], ["Ca", 0.6, 0.2434, 0.9534], ["O", 0.6662, 0.8249, 0.962], ["O", 0.4906, 0.5035, 0.5608], ["Ca", 0.8573, 0.3824, 0.9211], ["O", 0.3045, 0.9559, 0.6698], ["O", 0.5968, 0.5566, 0.682], ["O", 0.3583, 0.7772, 0.6061], ["O", 0.3811, 0.0737, 0.8125], ["Ca", 0.1862, 0.7209, 0.6743], ["Ca", 0.3549, 0.9258, 0.9367], ["O", 0.9959, 0.7429, 0.6822], ["N", 0.9938, 0.1566, 0.9751], ["O", 0.5, 0.0133, 0.7208], ["O", 0.4063, 0.6153, 0.7276], ["O", 0.1729, 0.2319, 0.9251], ["O", 0.0484, 0.3948, 0.9053], ["O", 0.9742, 0.3836, 0.8053], ["Ca", 0.6078, 0.2393, 0.735], ["N", 0.4729, 0.9907, 0.5656], ["Ca", 0.1869, 0.4231, 0.8211], ["O", 0.6803, 0.3275, 0.5616], ["O", 0.062, 0.1073, 0.6299], ["O", 0.6924, 0.348, 0.7744], ["O", 0.5761, 0.5137, 0.7713], ["Ca", 0.1, 0.9485, 0.6555], ["O", 0.8915, 0.6127, 0.7901], ["Ca", 0.8465, 0.0287, 0.6504], ["Al", 0.212, 0.5202, 0.7271], ["Ca", 0.7167, 0.5788, 0.641], ["Ca", 0.0586, 0.6655, 0.9483], ["Ca", 0.9468, 0.8625, 0.5969], ["Ca", 0.7381, 0.0413, 0.9475], ["O", 0.2989, 0.6407, 0.8042], ["O", 0.1839, 0.8723, 0.9651], ["Ca", 0.8965, 0.3033, 0.7642], ["Ca", 0.268, 0.4435, 0.5679], ["Ca", 0.532, 0.0858, 0.6791], ["O", 0.3186, 0.2175, 0.5601], ["O", 0.1652, 0.6405, 0.714], ["O", 0.5391, 0.016, 0.965], ["O", 0.836, 0.6784, 0.5657], ["O", 0.4609, 0.5682, 0.9098], ["O", 0.6022, 0.0163, 0.6446], ["O", 0.007, 0.9898, 0.7905], ["O", 0.1786, 0.7935, 0.5649], ["O", 0.4881, 0.5076, 0.9637], ["O", 0.481, 0.314, 0.7123], ["Ca", 0.635, 0.9287, 0.6072], ["O", 0.0006, 0.0525, 0.6848], ["Ca", 0.0941, 0.3508, 0.9445], ["Ca", 0.2608, 0.5721, 0.8946], ["O", 0.3716, 0.1824, 0.9629], ["Ca", 0.869, 0.501, 0.577], ["Al", 0.5155, 0.3708, 0.6803], ["O", 0.0263, 0.4465, 0.5615], ["Ca", 0.2248, 0.1901, 0.7038], ["N", 0.59, 0.3339, 0.8409], ["Al", 0.3496, 0.8105, 0.5732], ["Ca", 0.5889, 0.2471, 0.8898], ["Ca", 0.1217, 0.245, 0.8852], ["Ca", 0.9303, 0.2162, 0.7068], ["O", 0.5566, 0.8411, 0.773], ["Ca", 0.5839, 0.5512, 0.7273], ["O", 0.1582, 0.0837, 0.8627], ["O", 0.0248, 0.024, 0.5663], ["Ca", 0.4642, 0.4495, 0.8694], ["O", 0.2723, 0.694, 0.9318], ["Ca", 0.2625, 0.8906, 0.7282], ["Ca", 0.943, 0.8708, 0.7101], ["O", 0.8982, 0.2445, 0.6647], ["Ca", 0.7649, 0.2767, 0.6365], ["Ca", 0.1054, 0.5945, 0.7836], ["Ca", 0.8029, 0.4181, 0.8161], ["Al", 0.7479, 0.533, 0.7694], ["Ca", 0.9189, 0.5538, 0.7097], ["O", 0.8692, 0.6778, 0.9637], ["Ca", 0.3931, 0.8723, 0.7944], ["Ca", 0.7037, 0.1415, 0.568], ["O", 0.8064, 0.1526, 0.6041], ["N", 0.9446, 0.4306, 0.962], ["Ca", 0.0213, 0.827, 0.7686], ["O", 0.394, 0.2594, 0.8914], ["O", 0.6128, 0.315, 0.6633], ["O", 0.2627, 0.4364, 0.8616], ["Ca", 0.0165, 0.1876, 0.5948], ["Ca", 0.4522, 0.6751, 0.9453], ["Al", 0.2785, 0.0784, 0.8837], ["Ca", 0.5568, 0.8584, 0.733], ["Ca", 0.4173, 0.5969, 0.7752], ["O", 0.2102, 0.3923, 0.6085], ["O", 0.2631, 0.2893, 0.7989], ["O", 0.7543, 0.8138, 0.6208], ["Ca", 0.3819, 0.5966, 0.6224]]}, "structure_after_r2scan": {"lattice_angstrom": [[9.567, 5.524, 0.0], [-9.567, 5.524, 0.0], [0.0, 0.0, 53.199]], "sites_fractional": [["Ga", 0.0092, 0.4951, 0.5286], ["Ga", 0.1637, 0.8263, 0.5288], ["Ga", 0.0023, 0.0027, 0.532], ["Ga", 0.1644, 0.3275, 0.5171], ["Ga", 0.3375, 0.6713, 0.5252], ["Ga", 0.3343, 0.1728, 0.527], ["Ga", 0.5, 0.5003, 0.5274], ["Ga", 0.666, 0.8421, 0.5311], ["Ga", 0.4882, 0.9945, 0.5311], ["Ga", 0.67, 0.3392, 0.5275], ["Ga", 0.8327, 0.674, 0.5305], ["Ga", 0.8383, 0.1652, 0.5248], ["N", 0.1665, 0.6644, 0.5148], ["N", 0.3278, 0.9996, 0.5161], ["N", 0.1624, 0.1603, 0.514], ["N", 0.3315, 0.499, 0.5145], ["N", 0.503, 0.8388, 0.5152], ["N", 0.5041, 0.337, 0.5147], ["N", 0.6664, 0.6719, 0.5169], ["N", 0.8371, 0.9973, 0.516], ["N", 0.6645, 0.1653, 0.517], ["N", 0.8417, 0.5068, 0.5174], ["N", 0.001, 0.8361, 0.5175], ["N", 0.9992, 0.3317, 0.5127], ["Ga", 0.166, 0.6668, 0.4786], ["Ga", 0.3329, 0.9991, 0.4795], ["Ga", 0.1655, 0.1612, 0.4776], ["Ga", 0.3364, 0.5031, 0.4774], ["Ga", 0.5024, 0.8359, 0.4791], ["Ga", 0.5009, 0.3339, 0.4785], ["Ga", 0.6681, 0.669, 0.4799], ["Ga", 0.834, 0.9979, 0.4792], ["Ga", 0.6644, 0.1656, 0.4794], ["Ga", 0.8348, 0.5023, 0.4799], ["Ga", 0.0001, 0.8337, 0.4802], ["Ga", 0.9973, 0.3338, 0.4765], ["N", 0.0, 0.5, 0.4666], ["N", 0.1667, 0.8333, 0.4666], ["N", 0.0, 0.0, 0.4666], ["N", 0.1667, 0.3333, 0.4666], ["N", 0.3333, 0.6667, 0.4666], ["N", 0.3333, 0.1667, 0.4666], ["N", 0.5, 0.5, 0.4666], ["N", 0.6667, 0.8333, 0.4666], ["N", 0.5, 0.0, 0.4666], ["N", 0.6667, 0.3333, 0.4666], ["N", 0.8333, 0.6667, 0.4666], ["N", 0.8333, 0.1667, 0.4666], ["Ga", 0.0, 0.5, 0.4298], ["Ga", 0.1667, 0.8333, 0.4298], ["Ga", 0.0, 0.0, 0.4298], ["Ga", 0.1667, 0.3333, 0.4298], ["Ga", 0.3333, 0.6667, 0.4298], ["Ga", 0.3333, 0.1667, 0.4298], ["Ga", 0.5, 0.5, 0.4298], ["Ga", 0.6667, 0.8333, 0.4298], ["Ga", 0.5, 0.0, 0.4298], ["Ga", 0.6667, 0.3333, 0.4298], ["Ga", 0.8333, 0.6667, 0.4298], ["Ga", 0.8333, 0.1667, 0.4298], ["N", 0.1667, 0.6667, 0.4177], ["N", 0.3333, 1.0, 0.4177], ["N", 0.1667, 0.1667, 0.4177], ["N", 0.3333, 0.5, 0.4177], ["N", 0.5, 0.8333, 0.4177], ["N", 0.5, 0.3333, 0.4177], ["N", 0.6667, 0.6667, 0.4177], ["N", 0.8333, 1.0, 0.4177], ["N", 0.6667, 0.1667, 0.4177], ["N", 0.8333, 0.5, 0.4177], ["N", 0.0, 0.8333, 0.4177], ["N", 1.0, 0.3333, 0.4177], ["Ga", 0.1667, 0.6667, 0.3809], ["Ga", 0.3333, 1.0, 0.3809], ["Ga", 0.1667, 0.1667, 0.3809], ["Ga", 0.3333, 0.5, 0.3809], ["Ga", 0.5, 0.8333, 0.3809], ["Ga", 0.5, 0.3333, 0.3809], ["Ga", 0.6667, 0.6667, 0.3809], ["Ga", 0.8333, 1.0, 0.3809], ["Ga", 0.6667, 0.1667, 0.3809], ["Ga", 0.8333, 0.5, 0.3809], ["Ga", 0.0, 0.8333, 0.3809], ["Ga", 1.0, 0.3333, 0.3809], ["N", 0.0, 0.5, 0.3689], ["N", 0.1667, 0.8333, 0.3689], ["N", 0.0, 0.0, 0.3689], ["N", 0.1667, 0.3333, 0.3689], ["N", 0.3333, 0.6667, 0.3689], ["N", 0.3333, 0.1667, 0.3689], ["N", 0.5, 0.5, 0.3689], ["N", 0.6667, 0.8333, 0.3689], ["N", 0.5, 0.0, 0.3689], ["N", 0.6667, 0.3333, 0.3689], ["N", 0.8333, 0.6667, 0.3689], ["N", 0.8333, 0.1667, 0.3689], ["Ga", 0.0, 0.5, 0.3321], ["Ga", 0.1667, 0.8333, 0.3321], ["Ga", 0.0, 0.0, 0.3321], ["Ga", 0.1667, 0.3333, 0.3321], ["Ga", 0.3333, 0.6667, 0.3321], ["Ga", 0.3333, 0.1667, 0.3321], ["Ga", 0.5, 0.5, 0.3321], ["Ga", 0.6667, 0.8333, 0.3321], ["Ga", 0.5, 0.0, 0.3321], ["Ga", 0.6667, 0.3333, 0.3321], ["Ga", 0.8333, 0.6667, 0.3321], ["Ga", 0.8333, 0.1667, 0.3321], ["N", 0.1667, 0.6667, 0.3201], ["N", 0.3333, 1.0, 0.3201], ["N", 0.1667, 0.1667, 0.3201], ["N", 0.3333, 0.5, 0.3201], ["N", 0.5, 0.8333, 0.3201], ["N", 0.5, 0.3333, 0.3201], ["N", 0.6667, 0.6667, 0.3201], ["N", 0.8333, 1.0, 0.3201], ["N", 0.6667, 0.1667, 0.3201], ["N", 0.8333, 0.5, 0.3201], ["N", 0.0, 0.8333, 0.3201], ["N", 1.0, 0.3333, 0.3201], ["H", 0.3333, 1.0, 0.3009], ["H", 0.1667, 0.1667, 0.3009], ["H", 0.3333, 0.5, 0.3009], ["H", 0.5, 0.8333, 0.3009], ["H", 0.6667, 0.6667, 0.3009], ["H", 0.6667, 0.1667, 0.3009], ["H", 0.8333, 0.5, 0.3009], ["H", 0.0, 0.8333, 0.3009], ["H", 1.0, 0.3333, 0.3009], ["Ga", 0.9844, 0.4836, 0.9964], ["Ga", 0.1686, 0.8437, 0.9994], ["Ga", 0.9939, 0.0139, 0.0003], ["Ga", 0.1498, 0.3122, 0.001], ["Ga", 0.3191, 0.6565, 0.9988], ["Ga", 0.3412, 0.1661, 0.9977], ["Ga", 0.4965, 0.4997, 0.9981], ["Ga", 0.6615, 0.8261, 0.9974], ["Ga", 0.5036, 0.9966, 0.9991], ["Ga", 0.6751, 0.3384, 0.0085], ["Ga", 0.8394, 0.6735, 0.9978], ["Ga", 0.8544, 0.1687, 0.0004], ["N", 0.1549, 0.6647, 0.0101], ["N", 0.3416, 0.0033, 0.0118], ["N", 0.1761, 0.1626, 0.0126], ["N", 0.3246, 0.4888, 0.0109], ["N", 0.4947, 0.8255, 0.011], ["N", 0.503, 0.3349, 0.0113], ["N", 0.6662, 0.6639, 0.0106], ["N", 0.8193, 0.9892, 0.0134], ["N", 0.676, 0.1677, 0.0111], ["N", 0.8377, 0.5084, 0.0128], ["N", 1.0, 0.8439, 0.011], ["N", 0.0017, 0.3377, 0.0143], ["Ga", 0.1646, 0.6661, 0.0475], ["Ga", 0.3342, 0.0005, 0.0483], ["Ga", 0.1681, 0.1659, 0.049], ["Ga", 0.3318, 0.4986, 0.0481], ["Ga", 0.4998, 0.8318, 0.048], ["Ga", 0.4973, 0.3336, 0.0489], ["Ga", 0.6673, 0.6671, 0.0476], ["Ga", 0.8309, 0.9975, 0.0492], ["Ga", 0.6679, 0.1638, 0.049], ["Ga", 0.8377, 0.5048, 0.0494], ["Ga", 0.9999, 0.8351, 0.0479], ["Ga", 0.0005, 0.3349, 0.0497], ["N", 0.0, 0.5, 0.0609], ["N", 0.1667, 0.8333, 0.0609], ["N", 0.0, 0.0, 0.0609], ["N", 0.1667, 0.3333, 0.0609], ["N", 0.3333, 0.6667, 0.0609], ["N", 0.3333, 0.1667, 0.0609], ["N", 0.5, 0.5, 0.0609], ["N", 0.6667, 0.8333, 0.0609], ["N", 0.5, 0.0, 0.0609], ["N", 0.6667, 0.3333, 0.0609], ["N", 0.8333, 0.6667, 0.0609], ["N", 0.8333, 0.1667, 0.0609], ["Ga", 0.0, 0.5, 0.0976], ["Ga", 0.1667, 0.8333, 0.0976], ["Ga", 0.0, 0.0, 0.0976], ["Ga", 0.1667, 0.3333, 0.0976], ["Ga", 0.3333, 0.6667, 0.0976], ["Ga", 0.3333, 0.1667, 0.0976], ["Ga", 0.5, 0.5, 0.0976], ["Ga", 0.6667, 0.8333, 0.0976], ["Ga", 0.5, 0.0, 0.0976], ["Ga", 0.6667, 0.3333, 0.0976], ["Ga", 0.8333, 0.6667, 0.0976], ["Ga", 0.8333, 0.1667, 0.0976], ["N", 0.1667, 0.6667, 0.1097], ["N", 0.3333, 1.0, 0.1097], ["N", 0.1667, 0.1667, 0.1097], ["N", 0.3333, 0.5, 0.1097], ["N", 0.5, 0.8333, 0.1097], ["N", 0.5, 0.3333, 0.1097], ["N", 0.6667, 0.6667, 0.1097], ["N", 0.8333, 1.0, 0.1097], ["N", 0.6667, 0.1667, 0.1097], ["N", 0.8333, 0.5, 0.1097], ["N", 0.0, 0.8333, 0.1097], ["N", 1.0, 0.3333, 0.1097], ["Ga", 0.1667, 0.6667, 0.1465], ["Ga", 0.3333, 1.0, 0.1465], ["Ga", 0.1667, 0.1667, 0.1465], ["Ga", 0.3333, 0.5, 0.1465], ["Ga", 0.5, 0.8333, 0.1465], ["Ga", 0.5, 0.3333, 0.1465], ["Ga", 0.6667, 0.6667, 0.1465], ["Ga", 0.8333, 1.0, 0.1465], ["Ga", 0.6667, 0.1667, 0.1465], ["Ga", 0.8333, 0.5, 0.1465], ["Ga", 0.0, 0.8333, 0.1465], ["Ga", 1.0, 0.3333, 0.1465], ["N", 0.0, 0.5, 0.1585], ["N", 0.1667, 0.8333, 0.1585], ["N", 0.0, 0.0, 0.1585], ["N", 0.1667, 0.3333, 0.1585], ["N", 0.3333, 0.6667, 0.1585], ["N", 0.3333, 0.1667, 0.1585], ["N", 0.5, 0.5, 0.1585], ["N", 0.6667, 0.8333, 0.1585], ["N", 0.5, 0.0, 0.1585], ["N", 0.6667, 0.3333, 0.1585], ["N", 0.8333, 0.6667, 0.1585], ["N", 0.8333, 0.1667, 0.1585], ["Ga", 0.0, 0.5, 0.1953], ["Ga", 0.1667, 0.8333, 0.1953], ["Ga", 0.0, 0.0, 0.1953], ["Ga", 0.1667, 0.3333, 0.1953], ["Ga", 0.3333, 0.6667, 0.1953], ["Ga", 0.3333, 0.1667, 0.1953], ["Ga", 0.5, 0.5, 0.1953], ["Ga", 0.6667, 0.8333, 0.1953], ["Ga", 0.5, 0.0, 0.1953], ["Ga", 0.6667, 0.3333, 0.1953], ["Ga", 0.8333, 0.6667, 0.1953], ["Ga", 0.8333, 0.1667, 0.1953], ["N", 0.1667, 0.6667, 0.2073], ["N", 0.3333, 1.0, 0.2073], ["N", 0.1667, 0.1667, 0.2073], ["N", 0.3333, 0.5, 0.2073], ["N", 0.5, 0.8333, 0.2073], ["N", 0.5, 0.3333, 0.2073], ["N", 0.6667, 0.6667, 0.2073], ["N", 0.8333, 1.0, 0.2073], ["N", 0.6667, 0.1667, 0.2073], ["N", 0.8333, 0.5, 0.2073], ["N", 0.0, 0.8333, 0.2073], ["N", 1.0, 0.3333, 0.2073], ["H", 0.3333, 1.0, 0.2265], ["H", 0.1667, 0.1667, 0.2265], ["H", 0.3333, 0.5, 0.2265], ["H", 0.5, 0.8333, 0.2265], ["H", 0.6667, 0.6667, 0.2265], ["H", 0.6667, 0.1667, 0.2265], ["H", 0.8333, 0.5, 0.2265], ["H", 0.0, 0.8333, 0.2265], ["H", 1.0, 0.3333, 0.2265], ["Ca", 0.0899, 0.3292, 0.6545], ["O", 0.1067, 0.8495, 0.6202], ["Al", 0.4446, 0.165, 0.8408], ["N", 0.797, 0.6622, 0.7397], ["Ca", 0.0855, 0.1858, 0.766], ["Ca", 0.3101, 0.2781, 0.6287], ["O", 0.5027, 0.4963, 0.6156], ["Ca", 0.2388, 0.0189, 0.5807], ["N", 0.7638, 0.7778, 0.7462], ["Ca", 0.397, 0.3563, 0.9302], ["O", 0.1217, 0.4739, 0.7592], ["Ca", 0.6323, 0.6703, 0.5828], ["O", 0.2166, 0.5925, 0.6556], ["O", 0.399, 0.062, 0.8675], ["O", 0.118, 0.0282, 0.7351], ["Ca", 0.1411, 0.0878, 0.8214], ["Ca", 0.0908, 0.6409, 0.6215], ["O", 0.3407, 0.6699, 0.5596], ["O", 0.6749, 0.8702, 0.5652], ["O", 0.3085, 0.3402, 0.6692], ["O", 0.6517, 0.4169, 0.9228], ["O", 0.8696, 0.1334, 0.75], ["Ca", 0.3594, 0.9671, 0.6302], ["O", 0.2187, 0.9854, 0.9121], ["Ca", 0.1412, 0.0501, 0.9456], ["O", 0.6718, 0.1671, 0.9206], ["O", 0.1903, 0.8347, 0.7714], ["O", 0.8504, 0.5098, 0.6196], ["Ca", 0.7648, 0.9372, 0.7742], ["O", 0.8036, 0.3483, 0.7247], ["Ca", 0.5011, 0.3372, 0.5835], ["Ca", 0.4522, 0.3322, 0.7975], ["Ca", 0.3425, 0.5532, 0.6863], ["Ca", 0.6867, 0.6229, 0.9407], ["O", 0.3872, 0.1546, 0.6106], ["O", 0.145, 0.3928, 0.7082], ["Ca", 0.599, 0.2502, 0.9537], ["O", 0.664, 0.8274, 0.9617], ["O", 0.4731, 0.4983, 0.5609], ["Ca", 0.8506, 0.3863, 0.921], ["O", 0.2795, 0.9743, 0.6701], ["O", 0.5591, 0.5731, 0.6815], ["O", 0.3402, 0.7708, 0.6066], ["O", 0.3567, 0.0912, 0.8132], ["Ca", 0.1655, 0.7438, 0.6785], ["Ca", 0.3515, 0.9359, 0.9369], ["O", 0.9685, 0.751, 0.6829], ["N", 0.9909, 0.156, 0.9753], ["O", 0.4744, 0.0294, 0.7216], ["O", 0.3793, 0.6333, 0.7287], ["O", 0.1653, 0.2353, 0.9262], ["O", 0.044, 0.4024, 0.906], ["O", 0.9492, 0.4007, 0.8067], ["Ca", 0.583, 0.2577, 0.7359], ["N", 0.4674, 0.9863, 0.5666], ["Ca", 0.1638, 0.436, 0.8225], ["O", 0.6801, 0.3457, 0.5623], ["O", 0.0371, 0.1007, 0.6292], ["O", 0.6684, 0.367, 0.7747], ["O", 0.5462, 0.528, 0.7729], ["Ca", 0.0693, 0.9499, 0.6564], ["O", 0.8603, 0.6283, 0.7919], ["Ca", 0.8187, 0.036, 0.6501], ["Al", 0.1858, 0.5373, 0.7294], ["Ca", 0.6902, 0.5793, 0.6421], ["Ca", 0.0607, 0.6672, 0.9491], ["Ca", 0.9314, 0.8647, 0.5984], ["Ca", 0.7321, 0.0434, 0.9473], ["O", 0.2745, 0.6565, 0.8063], ["O", 0.1798, 0.8754, 0.9655], ["Ca", 0.8734, 0.3233, 0.7651], ["Ca", 0.2526, 0.4547, 0.5705], ["Ca", 0.5032, 0.1035, 0.6802], ["O", 0.3198, 0.2088, 0.5594], ["O", 0.1405, 0.6603, 0.7171], ["O", 0.5388, 0.023, 0.9651], ["O", 0.8272, 0.6819, 0.5656], ["O", 0.4486, 0.5686, 0.91], ["O", 0.5753, 0.0203, 0.6462], ["O", 0.9759, 0.0051, 0.7919], ["O", 0.1701, 0.7987, 0.5636], ["O", 0.4905, 0.5104, 0.9638], ["O", 0.4539, 0.3295, 0.7124], ["Ca", 0.6108, 0.9243, 0.6059], ["O", 0.9766, 0.0651, 0.6851], ["Ca", 0.0866, 0.3533, 0.9455], ["Ca", 0.2543, 0.5825, 0.8946], ["O", 0.368, 0.1833, 0.9628], ["Ca", 0.8776, 0.5193, 0.5778], ["Al", 0.4836, 0.3885, 0.6807], ["O", 0.0242, 0.4481, 0.5615], ["Ca", 0.1962, 0.2021, 0.705], ["N", 0.5681, 0.3476, 0.8419], ["Al", 0.3313, 0.8072, 0.574], ["Ca", 0.5759, 0.2519, 0.89], ["Ca", 0.1217, 0.2555, 0.8864], ["Ca", 0.9031, 0.2298, 0.7076], ["O", 0.5265, 0.8611, 0.7742], ["Ca", 0.5629, 0.5751, 0.7279], ["O", 0.1429, 0.0864, 0.8637], ["O", 0.0222, 0.0251, 0.5666], ["Ca", 0.4552, 0.4585, 0.8701], ["O", 0.2707, 0.7085, 0.9299], ["Ca", 0.2403, 0.9109, 0.7328], ["Ca", 0.9151, 0.8814, 0.7121], ["O", 0.8732, 0.2517, 0.6647], ["Ca", 0.7352, 0.2771, 0.6373], ["Ca", 0.08, 0.6127, 0.7864], ["Ca", 0.7755, 0.4336, 0.8167], ["Al", 0.7198, 0.5526, 0.7702], ["Ca", 0.894, 0.5705, 0.7122], ["O", 0.8667, 0.6793, 0.9638], ["Ca", 0.3677, 0.8893, 0.7972], ["Ca", 0.692, 0.1583, 0.571], ["O", 0.7882, 0.1479, 0.6068], ["N", 0.9295, 0.4255, 0.9625], ["Ca", 0.9844, 0.8383, 0.77], ["O", 0.3795, 0.2637, 0.8918], ["O", 0.5791, 0.3327, 0.6627], ["O", 0.2528, 0.4453, 0.8617], ["Ca", 0.997, 0.1866, 0.5948], ["Ca", 0.4423, 0.6779, 0.9458], ["Al", 0.2652, 0.0816, 0.8843], ["Ca", 0.5337, 0.8755, 0.7341], ["Ca", 0.3923, 0.6164, 0.7763], ["O", 0.1891, 0.3949, 0.611], ["O", 0.235, 0.3006, 0.8001], ["O", 0.7285, 0.8079, 0.6208], ["Ca", 0.3673, 0.5976, 0.6256]]}, "definitions": "The barrier for holes is the channel's valence edge less the insulator's, and that for electrons is the insulator's conduction edge less the channel's. By our own rule, the glass's valence edge passes over one filled level for every 20 anions, which in oxides usually puts it 0.2 to 0.7 eV under the highest, and with nitrogen can put it further. Its conduction edge passes over up to as many empty levels that are spread over fewer than ten atoms.", "notes_on_the_results": {"why_null": "Most of this design's stacks have no gap, so charge can cross their interfaces and pin the line-up. The mean barriers are left null, as are those of each stack with no gap."}, "run_times": ["r²SCAN and HSE06 on the channel's crystal (4 atoms): 11 s on 16 vCPUs (Intel Xeon).", "melt, quench and vibrations of the glass with PET-MAD, 6 runs (116 atoms): 1,103 to 1,540 s each on 4 vCPUs (AMD EPYC, Intel Xeon).", "r²SCAN relaxation of the glass in the DFT code, 6 runs (116 atoms): 385 to 1,664 s each on 16 vCPUs (Intel Xeon).", "levels of the glass in the DFT code, once with HSE06 and twice with dielectric-dependent PBE0, 6 runs (116 atoms): 487 to 954 s each on 16 vCPUs (Intel Xeon).", "melt and quench of the insulator on the channel with PET-MAD, 10 runs (297 atoms): 513 to 1,358 s each on 16 vCPUs (AMD EPYC, Intel Xeon).", "r²SCAN relaxation of the stack in the DFT code, 10 runs (387 atoms): 1,039 to 2,640 s each on 16 vCPUs (Intel Xeon)."]}